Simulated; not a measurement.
{"formula": "Cu2ZnSnSe3S", "space_group": "P1", "property": "surface energy and band edges", "of": {"face": "(0 1 0)", "terminations": ["half a plane of Cu, with Se at 0.45 Å beneath it as cut", "half a plane of Cu, with Se at 0.62 Å beneath it as cut"]}, "method": {"name": "r²SCAN on a slab", "program": "dft"}, "notes": ["The cut leaves half of one plane on each side, and a face that ends in a whole plane can have very different values.", "The cut breaks 7.1 Cu–Se (2.42 to 2.43 Å), 2.8 Zn–Se (2.46 Å) and 1.4 Cu–S (2.27 Å) bonds per nm², for the two new faces together.", "The slab's two sides differ, so its energy and stress are their means, and any pair of numbers is in the order of the terminations.", "The slab is bare and stoichiometric. A learned potential (PET-OMat) chose its cut.", "The values leave out spin–orbit coupling.", "The remaining notes are on the crystal's structure and ground state.", "r²SCAN puts Cu's and Ag's filled d levels too high, so such a compound's gap is typically 0.6 to 1.1 eV too narrow, and can close."], "caution": "Some of these results are doubtful; see the notes after them.", "values": {"mean_surface_energy_J_per_m2": null, "ionisation_energy_eV": null, "electron_affinity_eV": null}, "structure": {"cell": {"a": 5.625, "b": 5.627, "c": 6.872, "alpha": 114.05, "beta": 113.9, "gamma": 90.16}, "sites": [["Cu", "1a", 0, 0, 0], ["Cu", "1a", 0.2953, 0.7635, 0.5282], ["Zn", "1a", 0.5277, 0.4827, 0.0084], ["Sn", "1a", 0.7702, 0.2402, 0.5157], ["Se", "1a", 0.1623, 0.6411, 0.7755], ["Se", "1a", 0.3739, 0.373, 0.2542], ["Se", "1a", 0.9134, 0.8537, 0.2547], ["S", "1a", 0.6448, 0.1129, 0.7714]], "relaxed_in": "r²SCAN", "starting_structure": "a calculated one from the Materials Project", "slab": {"atoms": 64, "thickness_A": 20.1, "surface_cell": {"a": 6.87, "b": 10.54, "gamma": 77.3}}}, "ground_state": {"method": "r²SCAN", "program": "dft", "energy_above_hull_meV_per_atom": 16, "magnetic_order": "none"}, "notes_on_the_results": {"notes": ["As cut, the slab seems to have an electric field inside, from a polar cut or from charge that passes between its sides, and it wasn't relaxed. Another termination of this face needn't have one. Such a field tilts a slab's levels, and makes its energy depend on its thickness. So its figures are unreliable, and none is given as a value."], "on_the_method": {"known_error": "None applies, since it gives no value."}}, "run_times": {"this_property": ["The learned potential PET-OMat, first guess at the structure, which DFT may not use (8 atoms): 15 s on 4 vCPUs (AMD EPYC).", "The learned potential PET-OMat, screening and relaxations of candidate slabs, 6 runs (at most 128 atoms): from 37 s (1 face) to 2.5 min (14 faces) on 16 vCPUs, summing to 7.2 min.", "r²SCAN single point, 34 runs: from 22 s (16 atoms, 105 k-points) to 5.3 min (64 atoms, 48 k-points, cell with vacuum) on 16 vCPUs (AMD EPYC), summing to 68 min.", "r²SCAN single point, 8 runs: from 22 s (8 atoms, 150 k-points) to 59 s (24 atoms, 9 k-points, cell with vacuum) on 4 vCPUs (AMD EPYC), summing to 4.7 min.", "r²SCAN relaxation in a fixed cell, 6 runs (cell with vacuum): from 45 s (24 atoms, 16 k-points, 5 steps) to 3.4 min (40 atoms, 36 k-points, 5 steps) on 16 vCPUs (AMD EPYC), summing to 10 min.", "HSE06 single point with band energies, 2 runs (8 atoms, 100 k-points): 54 s (bands at 7 k-points) and 57 s (bands at 2 k-points) on 16 vCPUs (AMD EPYC).", "HSE06 single point, 3 runs: from 3.0 min (8 atoms, 100 k-points) to 11 min (24 atoms, 9 k-points, cell with vacuum) on 16 vCPUs (AMD EPYC), summing to 25 min.", "r²SCAN single point with band energies, 2 runs (8 atoms, bands at 1 k-point): 20 s (100 k-points) and 22 s (5×5×5 k-mesh) on 4 vCPUs (AMD EPYC).", "Together these used 30 vCPU-hours.", "These runs were for 11 cuts of its faces together."]}}